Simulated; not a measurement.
{"step": "CH2CCHCH* → CHCHCCH* + H*", "face": "Ru(10-15)", "about": "Part of a network of reactions for the thermal atomic layer deposition of Ru on itself. The slab was cut from the crystal at rev-vdW-DF2's lattice (a = 2.711, c = 4.276 Å), and is 7.2 Å thick, with its lowest 50% of atoms held. It has narrow (0001) terraces, between steps of both close-packed sorts. In rev-vdW-DF2's tests of this slab with Cl, CO and an adatom, a finer k-mesh than the energies' moved an energy of adsorption by up to 0.01 eV (0.6%), a wider cell (where the site was the same) by 0.01 eV (0.6%), and more held layers by 0.13 eV (7.0%), where the percentages are of those energies' mean size.", "method": "Plane-wave PAW DFT in our DFT code. rev-vdW-DF2 made the structures and vibrations, from starts that learned potentials proposed, and r²SCAN+rVV10, optB88-vdW and RPBE are single points on those structures. optB88-vdW is close kin to rev-vdW-DF2, so their agreement shows little, and RPBE has no dispersion, so it binds large fragments too weakly. A star marks what is adsorbed. Each fragment is alone in its cell on a clean face, where a film that grows is crowded and rough. Energies are electronic, with no zero-point energy unless they say so. The slab is Ru80, with its lowest 40 atoms held, in a cell of 1.35 nm² by 22.5 Å, with a dipole correction. Its k-mesh is 2×2 shifted for structures and 3×3 for energies, which are extrapolated from a Gaussian smearing of 0.2 eV. Each energy had a search for lower electronic states. rev-vdW-DF2's also tested for a magnet, and the other methods have spin only where it found one. Wavenumbers are with the slab held still, so by the reduced mass the stretch of a bond to one of its atoms is too low, by up to about half where that atom is much the lighter. Reactants and products are each at their lowest found, and apart, from runs that aren't among those timed here. Atoms count as bonded within 1.22 times the sum of their covalent radii plus 0.1 Å, and hollows of different stacking aren't told apart.", "search": "The learned potential PET-MAD began 18 scans and 40 guesses with the bonds half made, and refined the lowest, which it also tried at 24 other places. Another learned potential climbed from 32 copies of the lowest tops. DFT tried 2 of the lowest paths, and a lower one may exist. Moves between sites and conformers are taken to be faster than the step. One calculator jumped between all these structures, which is the likely cause of any warning on its trajectory's energy.", "known_errors": ["Against 15 barriers of small molecules on Ru, Rh, Ir and NiAl, derived from measurements (three are those of functionals that match molecular beams, one of them RPBE), the mean absolute error was 0.41 eV (46% of the mean size) in rev-vdW-DF2, 0.50 (55%) in r²SCAN+rVV10, 0.35 (39%) in optB88-vdW and 0.16 (18%) in RPBE. On average rev-vdW-DF2 put the 7 from the gas 0.56 eV (77%) too low, the 5 splittings on the surface 0.29 eV (31%) too low and the 3 recombinations 0.28 eV (22%) too high. In rev-vdW-DF2, 29 differences between them of over 0.2 eV (0.87 on average) were 58% off, and 86% had the right sign. So rev-vdW-DF2 missed our pass mark (0.2 eV and 25%, with differences under 50% off and 85% right in sign). RPBE met it. Trends between faces are barely tested. No measured case had a halogen, a precursor or a large ligand, or was on Mo or a silicide.", "A random 162 steps were searched again on PET-MAD alone, about three times as hard and from another seed. In rev-vdW-DF2 its top was over 0.1 eV lower (about 14% of a typical barrier) in 24, and that much higher in 11. Only 10 of the lower ones were converged saddles that lead to the products, and those were at most 0.5 eV lower.", "As a test of the program alone, VASP made r²SCAN+rVV10 single points on the same structures for 1099 steps of smaller fragments without spin. Its barriers differed from our DFT code's by a mean 0.004 eV (0.6% of their mean size), and by at most 0.03."], "outcome": "The top is a saddle that was converged on DFT's forces, with a negative curvature along its mode. DFT relaxations from its two sides gave the structures before and after it. Those could stop at 0.05 eV/Å, so either may be a shelf and no true minimum.", "top_above_the_reactants_eV": {"rev-vdW-DF2": 0.52, "r²SCAN+rVV10": 0.54, "optB88-vdW": 0.59, "RPBE": 0.6, "range": "0.08 eV, 14% of their mean size (0.07 eV without RPBE)"}, "reaction_energy_eV": {"rev-vdW-DF2": -0.29, "r²SCAN+rVV10": -0.35, "optB88-vdW": -0.19, "RPBE": -0.2, "range": "0.16 eV, 62% of their mean size (0.16 eV without RPBE)", "signs": "agree"}, "rates": {"about": "By transition-state theory, at kT/h over the highest in free energy of the top and the two sides, with no tunnelling, diffusion or count of equivalent paths. Where two fragments meet, a constant is per site, and is to be multiplied by both coverages. The adsorbate's atoms vibrate harmonically on a rigid slab, with imaginary modes and those under 50 cm⁻¹ raised to that, which understates the entropy of what is loosely bound.", "°C": [200, 300, 400], "forward": {"rev-vdW-DF2_zero_point_change_to_the_top_eV": -0.16, "rev-vdW-DF2_prefactor_over_the_top_at_300_°C_per_s": "5.5e+12", "log10_rate_constant_per_s": {"rev-vdW-DF2": [8.9, 9.6, 10.1], "r²SCAN+rVV10": [8.6, 9.4, 10.0], "optB88-vdW": [8.1, 9.0, 9.6], "RPBE": [8.0, 8.9, 9.5], "range": [0.9, 0.7, 0.6], "range_without_RPBE": [0.8, 0.6, 0.5]}}, "backward": {"rev-vdW-DF2_zero_point_change_to_the_top_eV": 0.0, "rev-vdW-DF2_prefactor_over_the_top_at_300_°C_per_s": "6.0e+12", "log10_rate_constant_per_s": {"rev-vdW-DF2": [4.1, 5.7, 6.7], "r²SCAN+rVV10": [3.2, 4.9, 6.1], "optB88-vdW": [4.4, 5.9, 6.9], "RPBE": [4.3, 5.8, 6.8], "range": [1.2, 1.0, 0.8], "range_without_RPBE": [1.2, 1.0, 0.8]}}}, "in_rev-vdW-DF2": {"apart": {"CH2CCHCH*": "C to 2 Ru (×3)", "CHCHCCH*": "C to 2 Ru (×2); C to 1 Ru; C to 3 Ru", "H*": "H to 2 Ru"}, "along_the_path": {"before": {"eV_against_the_top_on_the_structures_mesh": -0.51, "parting_C6–H8_Å": 1.12, "bonded": "C to 2 Ru (×3)"}, "top": {"eV_against_the_top_on_the_structures_mesh": 0.0, "parting_C6–H8_Å": 1.67, "bonded": "C to 2 Ru (×3); H to 2 Ru"}, "after": {"eV_against_the_top_on_the_structures_mesh": -0.49, "parting_C6–H8_Å": 2.85, "bonded": "C to 2 Ru (×3); H to 2 Ru"}}, "at_the_top": {"bonds_to_the_slab_Å": {"C1–Ru(s)": [2.1, 2.15], "C5–Ru(s)": [2.08, 2.1], "C6–Ru(s)": [2.09, 2.16], "H8–Ru(s)": [1.81, 1.91]}, "own_bonds_Å": {"C1–H2": 1.1, "C1–C3": 1.43, "C3–H4": 1.1, "C3–C5": 1.45, "C5–C6": 1.45, "C6–H7": 1.1}, "bader_charge_e": -0.95, "bader_charges_e": {"C1": -0.33, "H2": 0.04, "C3": -0.08, "H4": 0.04, "C5": -0.27, "C6": -0.31, "H7": 0.06, "H8": -0.09}, "work_function_eV": {"clean": 4.87, "with_it": 4.59}, "d_band_centre_of_the_bonded_atoms_when_clean_eV": -1.42, "largest_move_of_a_slab_atom_Å": 0.18, "wavenumbers_cm-1": "682i 202 206 317 324 410 475 518 558 604 682 737 762 855 958 1043 1118 1169 1184 1235 1344 2936 2962 2988", "structure_Å": "C1 0.00 0.00 0.67; H2 -0.17 -0.83 1.38; C3 0.15 1.30 1.26; H4 0.37 1.35 2.34; C5 -0.09 2.54 0.56; C6 0.48 3.76 1.09; H7 0.54 3.92 2.18; H8 -0.38 4.97 0.33; Ru(s) -0.29 -0.31 -1.39; Ru(s) 1.99 -0.06 -0.13; Ru(s) -0.57 2.41 -1.46; Ru(s) 1.89 2.65 -0.11; Ru(s) 1.37 5.27 -0.05; Ru(s) -0.88 5.09 -1.51"}}, "run_times": ["a search for a fragment's poses with the learned potential PET-MAD (88 atoms): 636 s on 16 vCPUs (AMD EPYC).", "a search for a step's saddles with the learned potential PET-MAD (88 atoms): 557 s on 16 vCPUs (AMD EPYC).", "rev-vdW-DF2 search for a saddle and its ends in our DFT code, with the learned potential PET-MAD choosing the steps (88 atoms): 1,512 s on 16 vCPUs (Intel Xeon).", "rev-vdW-DF2 relaxation of a slab in our DFT code (80 atoms): 45 s on 16 vCPUs (AMD EPYC).", "rev-vdW-DF2 single point on a slab in our DFT code, with a search for lower electronic states, 3 runs (80 to 88 atoms): 29 to 2,519 s each on 16 vCPUs (AMD EPYC, Intel Xeon).", "r²SCAN+rVV10 single point on a slab in our DFT code, with a search for lower electronic states, 2 runs (80 to 88 atoms): 156 to 222 s each on 16 vCPUs (AMD EPYC).", "optB88-vdW single point on a slab in our DFT code, with a search for lower electronic states, 2 runs (80 to 88 atoms): 54 to 56 s each on 16 vCPUs (AMD EPYC).", "RPBE single point on a slab in our DFT code, with a search for lower electronic states, 2 runs (80 to 88 atoms): 37 to 64 s each on 16 vCPUs (AMD EPYC).", "searches for saddles and their ends with a learned potential, and not DFT (88 atoms): 23 s on one shared H100.", "rev-vdW-DF2 force constants of an adsorbate by finite differences in our DFT code, 2 runs (88 atoms): 480 to 539 s each on 16 vCPUs (AMD EPYC)."]}